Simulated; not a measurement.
{"formula": "BeSiN2", "space_group": "I-42d", "property": "point defect", "of": {"defect": "Al on Si's site"}, "method": {"name": "r²SCAN supercell at one k-point, searched from several starting structures in PBEsol, corrected for its size, and set against HSE06's band edges", "program": "VASP 6.6.1, with our DFT code for the band edges and the permittivity, and pydefect 0.10.1 for the correction", "known_error": "Twenty-four acceptors' levels were 0.26 eV from measured ones on average, and mostly too deep, and localised holes were up to 0.8 eV too deep; formation energies were 0.5 eV off for Schottky and Frenkel pairs, nearly all in halides, and a like calculation of neutral oxygen vacancies was 0.8 eV off."}, "notes": ["Charges from +1 to −1 were calculated, in a supercell of 96 atoms whose images lie 9.5 Å apart. There, at one mean-value k-point, away from Γ, VASP relaxed nine defect structures with PBEsol, and then, with r²SCAN, the best at each charge that the defect held. A relaxation stops, often at its first step in the second functional, once it is predicted to gain under 4 meV more in the first or 8 meV in the second, and that gain is counted. One that runs out of steps may have up to 50 meV left. The size correction (after Kumagai and Oba) uses a static permittivity of 8.2 to 8.4 by axis.", "Aligned by the mean electrostatic potential, HSE06's valence-band top lies 0.69 eV below r²SCAN's, and its conduction-band bottom 0.03 eV below r²SCAN's, whose gap is 4.21 eV with the supercell's settings. Unless it is said below, a deep level stays put while those edges move, so its depth changes by that edge's shift.", "The remaining notes are on the crystal's structure and ground state.", "The gap in r²SCAN is typically 20 to 30% too narrow, by our tests."], "caution": "Some of these results are doubtful; see the notes after them.", "structure": {"cell": {"a": 4.051, "c": 8.116}, "sites": [["Be", "4a", 0, 0, 0], ["Si", "4b", 0, 0, 0.5], ["N", "8d", 0.2558, 0.25, 0.125]], "relaxed_in": "r²SCAN", "starting_structure": "a calculated one from the Alexandria database"}, "values": {"host_band_gap_eV": 4.87, "stable_charges": [0, -1], "further_charges_may_be_stable": true, "transition_levels": [{"charges": "0/-1", "above_valence_band_eV": 0.95, "below_conduction_band_eV": 3.92, "kind": "hole localised at the defect"}], "formation_energy_with_fermi_level_at_valence_band_top_eV": {"+1": 2.75, "0": 2.73, "-1": 3.67}, "formation_energy_with_fermi_level_in_mid_gap_eV": 1.24, "growth_for_these_energies": {"favours_the_defect": "most", "chemical_potentials_from_elements_at_0_K_eV": {"Al": -2.23, "Si": -2.18}, "in_equilibrium_with": ["N₂ gas at 1000 K and 1 bar", "solid Be₃N₂ from the Materials Project", "solid AlN from the Materials Project"]}, "unpaired_electrons": {"0": 1, "-1": 0}}, "ground_state": {"method": "r²SCAN", "program": "our DFT code", "energy_above_hull_meV_per_atom": 0, "magnetic_order": "none"}, "notes_on_the_results": {"notes": ["At the level (0/−1) the hole is localised on a single N (one with 1 Al, 2 Be and 1 Si neighbours). Its energy is taken from the orbital that it empties, in the distorted cell with that orbital filled, since r²SCAN would spread it out, and moves with the valence-band top from r²SCAN to HSE06. In our tests holes that spread this far over their neighbours came out 0.2 to 0.3 eV too deep in a cell of the usual size. It isn't known whether the defect can turn positive, since no starting structure put a second hole into the first one's distortion.", "At a charge of −1, it has 4 N at 1.84 Å, where Si had 4 N at 1.74 Å. At a charge of 0 the defect has the localised hole. 37% of its orbital is on one N, with 13% on another N nearby. The first N's bond to Si, of 1.70 Å, lengthens by 0.04 Å, its 2 bonds to Be, of 1.72 Å, lengthen by between 0.02 and 0.06 Å, and its bond to Al, of 1.84 Å, lengthens by 0.09 Å.", "At a charge of +1 it or the atoms near it can rearrange, but the best such structure that was found misses being stable by 0.02 eV where it comes nearest: it has 4 N at 1.77 to 1.81 Å, where Si had 4 N at 1.74 Å, and lies 0.3 Å off the site, and two N have formed a bond of 1.70 Å.", "The following capture's numbers are only for information, and aren't settled, since the carrier is loosely trapped, and in GaN such a one's emission came out 0.8 eV too low. At a charge of 0 the defect can capture an electron from the conduction-band bottom, which frees 3.92 eV. The atoms then move, by 0.6 amu^½ Å in mass-weighted distance, and give 0.54 eV to phonons, so the emission peaks at 3.38 eV. Of that relaxation, 0.22 eV is the correction for the cell's size, mostly for the ions' polarisation beyond it. The motion and its forces are only those within the cell. By the forces that set off that motion, the phonons' mean energy is 98 meV, and so the Huang–Rhys factor is 5.5. That makes the band 0.54 eV wide at half its height in the cold, and 0.56 eV at 300 K. The two states' parabolas cross 5.3 eV up, which is the classical barrier to capture without light. Any error in HSE06's gap passes into these energies.", "N₂ is taken as no richer than at 1000 K and 1 bar, and all else is at 0 K. With the Fermi level less than 1.19 eV below the conduction-band bottom its energy is below zero, so it would form until it had pushed the Fermi level back.", "Only the nearest neighbours are listed, so longer bonds may be left out. HSE06 often makes so wide a gap too narrow, by a few tenths of an eV or, in the widest, by over 2 eV, so levels may lie further from one edge or both than is given, and one just inside the true gap may be missed. The edges' error also passes into the formation energies of charged states, and of those with a shallow or localised carrier.", "Another form of this crystal is 2 meV per atom lower, so this one may be unstable to a distortion that this supercell can't hold."]}, "run_times": {"this_property": ["Our DFT code, r²SCAN single point (8 atoms, 128 k-points): 5 s on 4 vCPUs (Intel Xeon).", "Our DFT code, HSE06 single point with band energies (8 atoms, 75 k-points, bands at 1 k-point): 8 s on 16 vCPUs (Intel Xeon).", "Our DFT code, r²SCAN single point with band energies (8 atoms, 245 k-points, bands at 4 k-points): 5 s on 4 vCPUs (Intel Xeon).", "Our DFT code, r²SCAN DFPT Γ-point phonons, permittivity and Born charges with their ground state (8 atoms, 128 k-points, further k-points of its own for the field's response): 17 s on 4 vCPUs (AMD EPYC).", "pydefect, finite-size charge corrections, 12 runs: 2 to 4 s each on 4 vCPUs, summing to 30 s.", "Its runs, timed or not, include those on the perfect crystal, and any on an element, but not those behind its hull of competing phases."]}}